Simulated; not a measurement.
{"formula": "Mo3Ge", "space_group": "Pm-3n", "property": "dilute substitutional solute", "of": {"solute": "Ni"}, "method": {"name": "r²SCAN supercell, relaxed in a fixed cell and corrected for its strain", "program": "dft", "known_error": "In pure non-magnetic metals, plain r²SCAN missed 22 measured heats of solution by 0.13 eV on average and up to 0.5, 32 changes of volume by 0.6 Å³ and up to 3.8, with transition metals' the worst, and 18 bindings with a vacancy by 0.07 eV and up to 0.2, and all three heats at saturation were 0.3 to 0.7 eV too high; no compound was checked."}, "notes": ["One atom of Ni took the place of one of Ge or Mo in a supercell of 64 atoms that repeats every 9.9 Å, and the atoms were relaxed in the fixed cell. Each of two unlike sites was calculated."], "values": {"replaces": "Ge", "heat_of_solution_from_its_element_eV": -0.11, "chemical_potential_of_the_replaced_atom_for_that_heat_from_its_element_eV": -0.62, "heat_of_solution_at_saturation_eV": 0.04, "change_of_volume_Å3_per_solute_atom": -2.7}, "structure": {"cell": {"a": 4.934}, "sites": [["Mo", "6c", 0.25, 0, 0.5], ["Ge", "2a", 0, 0, 0]], "relaxed_in": "r²SCAN", "starting_structure": "a calculated one from the Materials Project"}, "ground_state": {"method": "r²SCAN", "program": "dft", "energy_above_hull_meV_per_atom": 0, "magnetic_order": "none"}, "notes_on_the_results": {"notes": ["Its heat of solution on Ge is −0.11 eV, counted from ferromagnetic fcc Ni (space group Fm-3m), so dissolving it gives off heat. That is for the growth of the host that favours the solute most, with a chemical potential, counted from the element at 0 K, of −0.62 eV for Ge, in equilibrium with elemental Mo. The heat would be 1.06 eV on Mo, in the growth that favours each. So those differences needn't be site preferences. The Ni prefers the site of Ge to that of Mo by 1.33 eV where the host is grown poorest in Ge, and the site of Ge to that of Mo by 0.69 eV where it is poorest in Mo. At saturation the heat on Ge is 0.04 eV, with chemical potentials, counted from the elements at 0 K, of −0.15 eV for Ni and −0.62 eV for Ge, in equilibrium with elemental Mo and solid Mo₂Ni₃Ge (structure by analogy). That heat depends on how stable solid Mo₂Ni₃Ge really is, for which only a predicted structure was used. The higher the heat at saturation, the less dissolves.", "With the Ni on Ge, relaxing moves the nearest atoms: 12 Mo by 0.03 Å inwards. The Ni stays on the site, and as nearest neighbours has 12 Mo at 2.73 Å. By the cell's stress and the host's bulk modulus, each atom of Ni would shrink the crystal by 2.7 Å³, or 18% of a mean atom's volume. The Ni has next to no moment.", "On Mo the Ni would change the volume by −3.1 Å³, and has 2 Mo at 2.47 Å and 4 Ge at 2.69 Å.", "No site between the atoms was calculated. Each cell was relaxed again after the Ni had been pushed 0.3 Å off its place, so that no symmetry could hold it. That gained no more than 0.02 eV. A lower form may still have been missed. Zero-point motion and the entropy of vibrations are left out."]}, "run_times": {"this_property": ["Choice of a supercell: 2 s on 16 vCPUs (AMD EPYC).", "r²SCAN single point, 3 runs (8 atoms, 2,048 k-points): 11 to 15 s each on 4 vCPUs, summing to 41 s.", "r²SCAN single point, 4 runs (64 atoms): from 29 s (3×3×3 k-mesh, spin-polarised) to 2.9 min (256 k-points) on 16 vCPUs (AMD EPYC), summing to 5.4 min.", "r²SCAN relaxation in a fixed cell, 10 runs (64 atoms, 3×3×3 k-mesh): from 15 s (3 steps) to 2.8 min (7 steps) on 16 vCPUs (AMD EPYC), summing to 12 min.", "Together these used 4.6 vCPU-hours.", "Its runs, timed or not, include those on the perfect crystal, but not any shared ones behind its elements' energies and its competing phases."]}}